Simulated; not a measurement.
{"molecule": "AuMe(PMe3)", "what": "How methyl(trimethylphosphine)gold ionises, takes up an electron and breaks into ions, in the gas", "formula": "C4H12AuP", "ligands": {"Me": "methyl", "PMe3": "trimethylphosphine"}, "about": "Each species is calculated as one molecule in vacuum, in its lowest form found. Molecules are chosen to fill series, and some have never been made.", "series": ["The ions of AuMeL (L neutral), in the gas", "The ions of AuMeₙ(PMe3), in the gas", "Ions by the loss of Me from AuMeL (L neutral), in the gas", "Ions by the loss of Me from AuMeₙ(PMe3), in the gas", "Ions by the loss of L from AuMeL (L neutral), in the gas", "Ions by the loss of PMe3 from AuMeₙ(PMe3), in the gas"], "method": {"program": "PySCF 2.15.1, with density fitting. Our own code converges most of its orbitals, by direct minimisation, moves the atoms, and does some of its sums in a faster order.", "structures": "Relaxed in ωB97X-D3(BJ) and def2-TZVP (def2-SVP on C and H past 12 atoms), with core potentials beyond Kr, and with diffuse s and p functions for an anion. Differences of its forces gave the harmonic vibrations. Hirshfeld's charges and spins rest on spherical, spin-restricted Hartree–Fock atoms in their ground configurations, with fractional fillings.", "search": "A neutral's shapes, conformers and spins were searched with the learned potential OrbMol-v2, and then with DFT. Each ion was relaxed in its likely spins, first in def2-SVP, from the neutral's structure, from forms that the potential proposed and, with up to 8 atoms, from stretched and bent ones. It's the lowest form that any start reached, even if its bonds changed. Other isomers weren't searched for, and may lie lower.", "energies": "Differences of single points on those structures, with all electrons and scalar relativity (X2C), in x2c-TZVPPall with diffuse s, p and d functions (on H, x2c-TZVPall with a diffuse s). Each electronic state is the lowest found in ωB97X-D3(BJ), and the other methods start from it. Open shells are unrestricted, and so is a singlet where that was found to lower it. The main method is ωB97M-V, whose VV10 term is added after convergence, and B2GP-PLYP is a double hybrid. Each species has the spin that is lowest in ωB97M-V, unless all three other functionals put another lower. PBE0, and r²SCAN more so, tend to spread a hole or an extra electron too widely, which makes such ions too stable. An anion counts only if it holds its electron, in ωB97M-V and at its own structure, since the energy of one that doesn't depends on the basis.", "CCSD(T)": "On BHandHLYP's determinant of the same state, in x2c-QZVPPall with diffuse s to f functions (on H, x2c-TZVPPall with diffuse s and p). The empty orbitals are cut to the natural ones with fillings over about 10⁻⁴, and MP2 adds the rest. The valence is correlated, with the outer core of groups 1 to 12 and the filled d shell of groups 13 and 14. It isn't extrapolated to a complete basis.", "shared_terms": "Every method's value includes the same spin–orbit shift, from two-component X2C with Boettger's screening, in a split-valence basis, with 30% exact and 70% non-collinear Slater exchange, whose spin part is scaled where a transition metal's spin would otherwise change. In tests that scaling itself lowered a state by up to 0.14 eV (2% of an ionisation energy), and which states had it isn't recorded. The shift can also miss much of a degenerate level's lowering, which matters most in small radicals of heavy metals. Adiabatic values and thresholds are for 0 K, with the same unscaled zero-point energies. Vertical ones have none. An affinity is positive where the anion lies below the neutral.", "neutrals_whose_search_was_refined_in_PBE0-D3(BJ)_in_dft": ["AuMe(PMe3)", "CH3", "AuMe", "PMe3"]}, "checks_against_measurements": ["On 24 measured vertical ionisation energies of transition metals' compounds (d⁰ and d¹⁰ halides and oxides, metallocenes and two carbonyls), ωB97M-V is off by a mean of 0.22 eV (2.3%), which passes the limit of 5% that was set beforehand, as do its trends. It had no case like this one, so this counts as unchecked.", "On 23 measured adiabatic ionisation energies of transition metals' compounds (small oxides, carbonyls, Cp compounds and three monofluorides), ωB97M-V is off by a mean of 0.22 eV (2.9%), which passes the limit of 5% that was set beforehand, as do its trends. It had no case like this one, so this counts as unchecked.", "On 16 measured thresholds of dissociative ionisation (of halomethanes, three hydrides and three carbonyls), ωB97M-V is off by a mean of 0.25 eV (2.1%), which passes the limit of 3% that was set beforehand, as do its trends. It had no case like this one, so this counts as unchecked.", "Vertical affinities and the other thresholds have no check of their own."], "check_of_the_search": "120 of these molecules, of up to 25 atoms, were drawn at random and calculated again from other starts, with twice the search. Of 63 main-group ones, 59 kept their ionisation energies and adiabatic affinity within 0.05 eV (about 0.5% of an ionisation energy), and in 1 a value changed by over 0.2 eV or only one search found the ion. Of 57 with a transition metal, 54 kept their ionisation energies and adiabatic affinity within 0.05 eV (about 0.5% of an ionisation energy), and in none a value changed by over 0.2 eV or only one search found the ion.", "check_in_a_second_code": "Psi4 1.11 repeated ωB97M-V's single points for 56 small molecules drawn at random, from its own first guess and with no search for the electronic state. Of 99 adiabatic ionisation energies and affinities, 88 agree within 0.02 eV (about 0.2% of an ionisation energy, or 1% of an affinity), and 9 differ by over 0.1 eV. In 8 of those Psi4's total energies are the higher, as they would be if it stopped in a higher state. The median difference is 0.3 meV. ", "ionisation": {"vertical_ionisation_energy": {"eV": {"ωB97M-V": 8.11, "PBE0-D3(BJ)": 8.06, "r²SCAN-D4": 8.04, "B2GP-PLYP-D3(BJ)": 8.21, "CCSD(T)": 8.29}, "agreement": "They agree on its sign, and span 0.25 eV (3% of ωB97M-V's).", "of_which_eV": {"spin–orbit": 0.01}}, "adiabatic_ionisation_energy": {"eV": {"ωB97M-V": 7.72, "PBE0-D3(BJ)": 7.64, "r²SCAN-D4": 7.58, "B2GP-PLYP-D3(BJ)": 7.73, "CCSD(T)": 7.81}, "agreement": "They agree on its sign, and span 0.23 eV (3% of ωB97M-V's).", "of_which_eV": {"zero-point": -0.08, "spin–orbit": 0.03}}, "the_ion's_relaxation_from_the_neutral's_structure_in_ωB97M-V_eV": -0.33, "the_orbital_that_is_emptied_in_ωB97M-V": {"percent_on": {"C 2p": 55, "Au 6s": 23, "Au 5d": 10}, "rms_radius_Å": 1.8, "without_that_electron_it_is_a": "doublet"}}, "attachment": {"notes": ["At the neutral's structure, AuMe(PMe3)⁻ isn't bound in these calculations, so no vertical affinity is given.", "No form of AuMe(PMe3)⁻ was found that holds its electron and lies less than 1 eV above AuMe(PMe3), in ωB97X-D3(BJ) and without zero-point energy.", "With its dipole of 6.1 D in ωB97M-V, the neutral probably does hold an electron at its own structure, in a diffuse orbital, by up to a few tenths of an eV."]}, "breaking": {"a_threshold_is": "The least energy that an electron has to bring, for two parts at rest in their lowest forms. An ion can appear later than that, since no barrier or rate of breaking is calculated, and attachment happens only at the molecule's resonances, which aren't calculated either. A negative threshold means that the step gives out energy. To break a bond into neutrals or an ion pair, an electron usually has to excite the molecule first, which can take several eV more than the energy given. Only the breaks that are listed were calculated, and another, such as one within a ligand or the loss of H2 or HX, may need less.", "breaks": [{"parts": [{"species": "Au(PMe3)", "name": "(trimethylphosphine)gold", "spins": {"Au(PMe3)": "doublet", "Au(PMe3)⁺": "singlet", "Au(PMe3)⁻": "singlet"}, "in_ωB97M-V_eV": {"adiabatic ionisation energy": 5.53, "adiabatic electron affinity, to Au(PMe3)⁻ (as loosely held pieces)": 1.07}, "notes": ["Au(PMe3)⁻ has 1 stretched or broken Au–P bond (4.49 Å). Without the long bond, its pieces are Au (Hirshfeld charge -0.79) and C3H9P (Hirshfeld charge -0.21).", "In the search's def2-SVP, the lowest form with the neutral's bonds is a triplet 2.3 eV higher, which may not be a minimum."]}, {"species": "CH3", "name": "methyl radical", "spins": {"CH3": "doublet", "CH3⁺": "singlet", "CH3⁻": "singlet"}, "in_ωB97M-V_eV": {"adiabatic ionisation energy": 9.74, "adiabatic electron affinity": 0.05}}], "thresholds": [{"bond dissociation energy at 0 K": "AuMe(PMe3) → Au(PMe3) + CH3", "eV": {"ωB97M-V": 3.28, "PBE0-D3(BJ)": 3.19, "r²SCAN-D4": 3.05, "B2GP-PLYP-D3(BJ)": 3.25, "CCSD(T)": 3.25}, "agreement": "They agree on its sign, and span 0.23 eV (7% of ωB97M-V's).", "of_which_eV": {"zero-point": -0.17, "spin–orbit": 0.03}}, {"dissociative ionisation": "e⁻ + AuMe(PMe3) → Au(PMe3)⁺ + CH3 + 2 e⁻", "eV": {"ωB97M-V": 8.81, "PBE0-D3(BJ)": 8.76, "r²SCAN-D4": 8.72, "B2GP-PLYP-D3(BJ)": 8.81, "CCSD(T)": 8.88}, "agreement": "They agree on its sign, and span 0.16 eV (2% of ωB97M-V's).", "of_which_eV": {"zero-point": -0.14, "spin–orbit": 0.04}, "dissociation_energy_of_AuMe(PMe3)⁺_into_these_in_ωB97M-V_eV": 1.09}, {"dissociative ionisation": "e⁻ + AuMe(PMe3) → Au(PMe3) + CH3⁺ + 2 e⁻", "eV": {"ωB97M-V": 13.02, "PBE0-D3(BJ)": 13.18, "r²SCAN-D4": 13.2, "B2GP-PLYP-D3(BJ)": 13.03, "CCSD(T)": 13.06}, "agreement": "They agree on its sign, and span 0.18 eV (1% of ωB97M-V's).", "of_which_eV": {"zero-point": -0.13, "spin–orbit": 0.03}, "dissociation_energy_of_AuMe(PMe3)⁺_into_these_in_ωB97M-V_eV": 5.3}, {"dissociative attachment": "e⁻ + AuMe(PMe3) → Au(PMe3)⁻ (as loosely held pieces) + CH3", "eV": {"ωB97M-V": 2.21, "PBE0-D3(BJ)": 2.12, "r²SCAN-D4": 2.03, "B2GP-PLYP-D3(BJ)": 2.1, "CCSD(T)": 1.91}, "agreement": "They agree on its sign, and span 0.30 eV (14% of ωB97M-V's).", "of_which_eV": {"zero-point": -0.2, "spin–orbit": 0.04}}, {"dissociative attachment": "e⁻ + AuMe(PMe3) → Au(PMe3) + CH3⁻", "eV": {"ωB97M-V": 3.23, "PBE0-D3(BJ)": 3.26, "r²SCAN-D4": 3.18, "B2GP-PLYP-D3(BJ)": 3.3, "CCSD(T)": 3.2}, "agreement": "They agree on its sign, and span 0.12 eV (4% of ωB97M-V's).", "of_which_eV": {"zero-point": -0.2, "spin–orbit": 0.03}}, {"ion pair": "e⁻ + AuMe(PMe3) → Au(PMe3)⁺ + CH3⁻ + e⁻", "eV": {"ωB97M-V": 8.75, "PBE0-D3(BJ)": 8.83, "r²SCAN-D4": 8.85, "B2GP-PLYP-D3(BJ)": 8.85, "CCSD(T)": 8.83}, "agreement": "They agree on its sign, and span 0.10 eV (1% of ωB97M-V's).", "of_which_eV": {"zero-point": -0.17, "spin–orbit": 0.04}}]}, {"parts": [{"species": "AuMe", "name": "methylgold", "spins": {"AuMe": "singlet", "AuMe⁺": "doublet", "AuMe⁻": "doublet"}, "in_ωB97M-V_eV": {"adiabatic ionisation energy": 9.2, "adiabatic electron affinity": 0.57}}, {"species": "PMe3", "name": "trimethylphosphine", "spins": {"PMe3": "singlet", "PMe3⁺": "doublet"}, "in_ωB97M-V_eV": {"adiabatic ionisation energy": 7.79}, "notes": ["No form of PMe3⁻ was found that holds its electron and lies less than 1 eV above PMe3, in ωB97X-D3(BJ) and without zero-point energy."]}], "thresholds": [{"bond dissociation energy at 0 K": "AuMe(PMe3) → AuMe + PMe3", "eV": {"ωB97M-V": 2.0, "PBE0-D3(BJ)": 2.07, "r²SCAN-D4": 2.08, "B2GP-PLYP-D3(BJ)": 2.1, "CCSD(T)": 1.97}, "agreement": "They agree on its sign, and span 0.13 eV (7% of ωB97M-V's).", "of_which_eV": {"zero-point": -0.04, "spin–orbit": 0.05}}, {"dissociative ionisation": "e⁻ + AuMe(PMe3) → AuMe⁺ + PMe3 + 2 e⁻", "eV": {"ωB97M-V": 11.19, "PBE0-D3(BJ)": 11.39, "r²SCAN-D4": 11.55, "B2GP-PLYP-D3(BJ)": 11.57, "CCSD(T)": 11.46}, "agreement": "They agree on its sign, and span 0.38 eV (3% of ωB97M-V's).", "of_which_eV": {"zero-point": -0.07, "spin–orbit": 0.01}, "dissociation_energy_of_AuMe(PMe3)⁺_into_these_in_ωB97M-V_eV": 3.47}, {"dissociative ionisation": "e⁻ + AuMe(PMe3) → AuMe + PMe3⁺ + 2 e⁻", "eV": {"ωB97M-V": 9.79, "PBE0-D3(BJ)": 9.64, "r²SCAN-D4": 9.6, "B2GP-PLYP-D3(BJ)": 9.78, "CCSD(T)": 9.82}, "agreement": "They agree on its sign, and span 0.22 eV (2% of ωB97M-V's).", "of_which_eV": {"zero-point": -0.06, "spin–orbit": 0.05}, "dissociation_energy_of_AuMe(PMe3)⁺_into_these_in_ωB97M-V_eV": 2.07}, {"dissociative attachment": "e⁻ + AuMe(PMe3) → AuMe⁻ + PMe3", "eV": {"ωB97M-V": 1.43, "PBE0-D3(BJ)": 1.45, "r²SCAN-D4": 1.42, "B2GP-PLYP-D3(BJ)": 1.55, "CCSD(T)": 1.38}, "agreement": "They agree on its sign, and span 0.17 eV (12% of ωB97M-V's).", "of_which_eV": {"zero-point": -0.09, "spin–orbit": 0.03}}, {"ion pair": "e⁻ + AuMe(PMe3) → AuMe⁻ + PMe3⁺ + e⁻", "eV": {"ωB97M-V": 9.22, "PBE0-D3(BJ)": 9.03, "r²SCAN-D4": 8.93, "B2GP-PLYP-D3(BJ)": 9.23, "CCSD(T)": 9.22}, "agreement": "They agree on its sign, and span 0.30 eV (3% of ωB97M-V's).", "of_which_eV": {"zero-point": -0.11, "spin–orbit": 0.03}}]}], "notes": ["In ωB97M-V the lowest dissociative ionisation here is e⁻ + AuMe(PMe3) → Au(PMe3)⁺ + CH3 + 2 e⁻, at 8.81 eV. It's the lowest in the other methods too.", "In ωB97M-V the lowest dissociative attachment here is e⁻ + AuMe(PMe3) → AuMe⁻ + PMe3, at 1.43 eV. It's the lowest in the other methods too."]}, "structures": [{"species": "AuMe(PMe3)", "spin": "singlet", "in_ωB97X-D3(BJ)": {"parts": [{"part": "Au", "count": 1, "Hirshfeld_charge_e": 0.05}, {"part": "Me", "count": 1, "distances_Å": {"Au–C": 2.071}, "Hirshfeld_charge_e": -0.29}, {"part": "PMe3", "count": 1, "distances_Å": {"Au–P": 2.285}, "Hirshfeld_charge_e": 0.24}], "angles_degrees": {"C–Au–P": [180]}, "zero_point_energy_eV": 4.111, "atoms_Å": "Au 0.000 0.000 0.000; C -1.837 0.793 0.534; H -2.545 0.003 0.839; H -2.299 1.344 -0.304; H -1.744 1.497 1.379; C 3.457 0.205 -0.281; P 2.027 -0.876 -0.588; C 2.205 -1.308 -2.345; C 2.482 -2.416 0.265; H 3.327 1.142 -0.841; H 4.400 -0.276 -0.585; H 3.500 0.451 0.790; H 1.436 -2.045 -2.615; H 3.202 -1.723 -2.560; H 2.043 -0.408 -2.956; H 1.720 -3.181 0.061; H 2.502 -2.236 1.350; H 3.467 -2.784 -0.063"}}, {"species": "AuMe(PMe3)⁺", "spin": "doublet", "⟨S²⟩_in_ωB97M-V": 0.76, "starts_relaxed": {"by the learned potential": 22, "by DFT": 2}, "in_ωB97X-D3(BJ)": {"parts": [{"part": "Au", "count": 1, "Hirshfeld_charge_e": 0.26, "Hirshfeld_spin": 0.23}, {"part": "Me", "count": 1, "distances_Å": {"Au–C": 2.237}, "Hirshfeld_charge_e": 0.19, "Hirshfeld_spin": 0.68}, {"part": "PMe3", "count": 1, "distances_Å": {"Au–P": 2.291}, "Hirshfeld_charge_e": 0.55, "Hirshfeld_spin": 0.09}], "angles_degrees": {"C–Au–P": [178]}, "zero_point_energy_eV": 4.035, "atoms_Å": "Au 0.000 0.000 0.000; C -1.992 0.815 0.609; H -2.349 0.004 1.257; H -2.445 0.903 -0.388; H -1.650 1.738 1.095; C 3.396 0.219 -0.204; P 2.027 -0.891 -0.587; C 2.129 -1.248 -2.352; C 2.363 -2.440 0.273; H 3.271 1.166 -0.748; H 4.347 -0.249 -0.501; H 3.415 0.429 0.875; H 1.346 -1.966 -2.632; H 3.116 -1.674 -2.588; H 1.985 -0.323 -2.928; H 1.584 -3.177 0.032; H 2.367 -2.270 1.359; H 3.343 -2.832 -0.038"}}], "run_times": ["ωB97X-D3(BJ) relaxations of a neutral species, with its vibrations, and its single points in four functionals and with spin–orbit coupling, and its ions at that structure, its Hartree–Fock orbitals and its dipole in small fields, in PySCF, 2 runs (14 to 18 atoms): 534 to 678 s each on 8 vCPUs (AMD EPYC).", "CCSD(T) in a quadruple-zeta basis, in PySCF, 3 runs (18 atoms): 2,132 to 11,156 s each on 32 vCPUs (AMD EPYC, Intel Xeon).", "search over the ions' shapes, conformers and spins, with the learned potential OrbMol-v2, 5 runs (4 to 18 atoms): 14 to 41 s each on 4 vCPUs (AMD EPYC, Intel Xeon).", "ωB97X-D3(BJ) relaxations of a cation, with its vibrations, and its single points in four functionals and with spin–orbit coupling, in PySCF, 2 runs (14 to 18 atoms): 348 to 676 s each on 8 vCPUs (AMD EPYC, Intel Xeon).", "ωB97X-D3(BJ) relaxations of an anion, in PySCF (18 atoms): 255 s on 8 vCPUs (Intel Xeon).", "search over shapes, conformers and spins, with the learned potential OrbMol-v2 (14 atoms): 37 s on 4 vCPUs (AMD EPYC).", "CCSD(T) in a quadruple-zeta basis, in PySCF, 5 runs (14 atoms): 356 to 3,950 s each on 16 vCPUs (AMD EPYC, Intel Xeon).", "ωB97X-D3(BJ) relaxations of an anion, with its vibrations, and its single points in four functionals and with spin–orbit coupling, in PySCF (14 atoms): 635 s on 8 vCPUs (AMD EPYC).", "ωB97X-D3(BJ) relaxations of a neutral species, with its vibrations, and its single points in four functionals and with spin–orbit coupling, and its ions at that structure, its Hartree–Fock orbitals and its dipole in small fields, in PySCF, 3 runs (4 to 13 atoms): 35 to 248 s each on 4 vCPUs (AMD EPYC).", "CCSD(T) in a quadruple-zeta basis, in PySCF, 3 runs (4 atoms): 9 to 14 s each on 4 vCPUs (AMD EPYC).", "ωB97X-D3(BJ) relaxations of a cation, with its vibrations, and its single points in four functionals and with spin–orbit coupling, in PySCF, 3 runs (4 to 13 atoms): 17 to 298 s each on 4 vCPUs (AMD EPYC, Intel Xeon).", "ωB97X-D3(BJ) relaxations of an anion, with its vibrations, and its single points in four functionals and with spin–orbit coupling, in PySCF, 2 runs (4 to 5 atoms): 29 to 195 s each on 4 vCPUs (AMD EPYC, Intel Xeon).", "CCSD(T) in a quadruple-zeta basis, in PySCF, 5 runs (5 to 13 atoms): 111 to 429 s each on 8 vCPUs (AMD EPYC, Intel Xeon).", "ωB97X-D3(BJ) relaxations of an anion, in PySCF (13 atoms): 48 s on 4 vCPUs (AMD EPYC)."]}